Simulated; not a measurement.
{"material": "Nb₂AlC on GaP(001)", "family": "metallic compounds on III–V and II–VI semiconductors", "design": {"semiconductor": "GaP", "face": "(001)", "contact": "Nb2AlC"}, "name": "Nb₂AlC on GaP(001)", "semiconductor": "GaP", "semiconductor_face": "(001)", "contact": "Nb2AlC", "contact_structure": "MAX phase", "contact_space_group": "P6_3/mmc", "spin": "none, so any magnetic order is left out", "terminating_element": null, "segregated_element": null, "method": "Periodic cells of alternating semiconductor and contact, each with two interfaces and its own orientation of the contact, which takes the strain. The learned potential PET-MAD chose each cell's endings and arrangement. Our DFT code then relaxed all but the semiconductor's middle in r²SCAN (PAW, 480 eV). A barrier joins r²SCAN's Fermi level to the bulk's HSE06 band edges through the electrostatic potential in that middle, with spin–orbit coupling in the valence edge. It and the interface energy are means of the cell's two interfaces. The interface energy is against the bulk semiconductor and the strained contact, whose strain energy is the learned potential's, at the chemical potentials given, and against the pure element for any added atoms. A relaxation has settled once its forces are under 0.12 eV/Å and the next step promises under 0.03 eV, or once they are under 0.35 eV/Å and two steps have gained under 0.03 eV.", "check_against_measurements": {"summary": "This method failed its comparison with measurements on such contacts. Against 47 published barriers of cleanly laid contacts on III–V crystals, nearly all pure metals and two on an antimony-covered face, it was 0.30 eV off (root mean square), and 0.19 eV too low on average. The difference between two contacts on one crystal was 0.22 eV off, which is worse than the 0.17 eV of predicting none, though the difference between two semiconductors under one metal did beat that. These compounds, the ordered alloys and interface energies are unchecked. So these values are this method's, and aren't known to be a real contact's.", "properties": {}}, "notes": ["every interface is clean and at 0 K; the search lets the outer 3 to 4 Å of each crystal mix, which for a reactive metal can take up most or all of the contact, as that may be only 11 Å thick", "the search is short and can miss the lowest arrangement, and the barriers have no image lowering or band bending", "the k-mesh is shifted to leave out the zone's centre, so states at a band's very edge aren't sampled; a negative barrier means that the Fermi level lies in the band, and its size is rough", "VASP supplied the band edges' small steps from the k-mesh to the true extrema, and the spin–orbit shift"], "caution": "Some of these results are doubtful; see the notes after them.", "electron_barrier_eV": 0.98, "hole_barrier_eV": 1.25, "hse06_band_gap_eV": 2.23, "interface_energy_J_per_m2": 0.43, "values_are": "means over the cells", "cells_without_a_result": 0, "barrier_standard_error_eV": 0.1, "barrier_standard_error_is": "from the 0.14 eV by which such a contact's cells usually scatter", "chemical_potentials_against_the_elements_eV": {"Ga": -0.53, "P": -0.53, "Nb": -0.42, "Al": -0.83, "C": -0.83}, "cells": [{"contact_face": "(0001)", "contact_strains_percent": [1.3, -2.5], "area_angstrom2": 74.3, "formula": "C27Al18Ga40Nb55P45", "electron_barrier_eV": 0.92, "hole_barrier_eV": 1.32, "interface_energy_J_per_m2": 0.57, "rough_electron_barriers_at_the_semiconductors_upper_and_lower_faces_from_the_field_in_its_middle_eV": [1.1, 0.74], "depth_of_the_deepest_atom_whose_bonding_differs_from_the_bulks_angstrom": 4.0, "k_mesh": [6, 2, 1], "largest_force_eV_per_angstrom": 0.106, "relaxation_settled": true, "thickest_mixed_layer_angstrom": 0.6, "contact_atoms": 100, "contact_atoms_over_3.6_angstrom_from_the_semiconductors": 69, "structure_from_the_learned_potential": {"lattice_angstrom": [[3.854, 3.854, 0.0], [-11.561, 7.707, 0.0], [3.175, -4.527, 42.169]], "species": ["Nb", "Nb", "Nb", "Nb", "Nb", "Nb", "Nb", "Nb", "Nb", "C", "C", "C", "C", "C", "C", "C", "C", "C", "Nb", "Nb", "Nb", "Nb", "Nb", "Nb", "Nb", "Nb", "Nb", "P", "P", "P", "P", "P", "Nb", "Ga", "Ga", "Ga", "Ga", "Ga", "P", "P", "P", "P", "P", "Ga", "Ga", "Ga", "Ga", "Ga", "P", "P", "P", "P", "P", "Ga", "Ga", "Ga", "Ga", "Ga", "P", "P", "P", "P", "P", "Ga", "Ga", "Ga", "Ga", "Ga", "P", "P", "P", "P", "P", "Ga", "Ga", "Ga", "Ga", "Ga", "P", "P", "P", "P", "P", "Ga", "Ga", "Ga", "Ga", "Ga", "P", "P", "P", "P", "P", "Ga", "Ga", "Ga", "Ga", "Ga", "P", "P", "P", "P", "P", "Ga", "Ga", "Ga", "Ga", "Ga", "P", "P", "P", "P", "P", "Nb", "Nb", "Nb", "Nb", "Nb", "Nb", "Nb", "Nb", "Nb", "C", "C", "C", "C", "C", "C", "C", "C", "C", "Nb", "Nb", "Nb", "Nb", "Nb", "Nb", "Nb", "Nb", "Nb", "Al", "Al", "Al", "Al", "Al", "Al", "Al", "Al", "Al", "Nb", "Nb", "Nb", "Nb", "Nb", "Nb", "Nb", "Nb", "Nb", "C", "C", "C", "C", "C", "C", "C", "C", "C", "Nb", "Nb", "Nb", "Nb", "Nb", "Nb", "Nb", "Nb", "Nb", "Al", "Al", "Al", "Al", "Al", "Al", "Al", "Al", "Al"], "cartesian_positions_angstrom": [[-8.058, 9.372, -14.669], [-8.897, 6.383, -14.673], [-2.879, 8.085, -14.66], [-3.764, 5.082, -14.654], [0.515, 0.78, -14.643], [-5.909, 7.22, -14.648], [1.359, 3.767, -14.64], [-1.642, 2.927, -14.636], [-0.768, 5.939, -14.632], [-7.16, 5.946, -13.416], [-6.353, 8.966, -13.415], [-9.312, 8.105, -13.386], [0.926, 5.5, -13.389], [0.074, 2.47, -13.394], [-4.176, 6.767, -13.407], [-2.023, 4.668, -13.377], [-5.031, 3.847, -13.357], [3.085, 3.367, -13.351], [-4.594, 8.52, -12.26], [-6.746, 10.633, -12.181], [-2.494, 6.419, -12.162], [-7.632, 7.665, -12.137], [-3.338, 3.446, -12.132], [-1.223, 1.243, -12.164], [1.805, 2.081, -12.111], [-0.298, 4.18, -12.113], [-5.483, 5.555, -12.038], [-7.836, 9.46, -10.26], [-3.548, 5.125, -10.292], [-8.079, 6.101, -10.272], [-0.018, 2.301, -10.224], [0.204, 5.705, -10.205], [-3.761, 7.542, -9.72], [-5.819, 5.752, -9.163], [-1.67, 5.722, -8.818], [-6.024, 9.704, -8.773], [1.866, 1.972, -8.848], [-1.833, 1.906, -8.77], [-5.744, 7.656, -7.599], [-1.978, 7.732, -7.568], [-9.691, 7.76, -7.472], [-1.889, 3.843, -7.446], [1.973, 3.844, -7.45], [-7.706, 11.568, -6.072], [-3.863, 7.704, -6.114], [-7.722, 7.7, -6.154], [0.03, 3.852, -6.1], [-3.844, 3.861, -6.139], [0.0, 1.927, -4.769], [-7.708, 5.781, -4.769], [-7.708, 9.634, -4.769], [0.0, 5.781, -4.769], [-3.854, 5.781, -4.769], [-5.781, 9.634, -3.406], [-1.927, 5.781, -3.406], [-5.781, 5.781, -3.406], [1.927, 1.927, -3.406], [-1.927, 1.927, -3.406], [-9.634, 7.708, -2.044], [-1.927, 7.708, -2.044], [-5.781, 7.708, -2.044], [1.927, 3.854, -2.044], [-1.927, 3.854, -2.044], [-3.854, 7.708, -0.681], [0.0, 3.854, -0.681], [-3.854, 3.854, -0.681], [-7.708, 7.708, -0.681], [3.854, 3.854, -0.681], [-7.708, 5.781, 0.681], [0.0, 5.781, 0.681], [-3.854, 5.781, 0.681], [-7.708, 9.634, 0.681], [0.0, 1.927, 0.681], [-1.927, 5.781, 2.044], [-9.634, 9.634, 2.044], [-1.927, 1.927, 2.044], [-5.781, 5.781, 2.044], [-5.781, 9.634, 2.044], [-1.927, 7.708, 3.406], [1.927, 3.854, 3.406], [-1.927, 3.854, 3.406], [-5.781, 7.708, 3.406], [-9.634, 7.708, 3.406], [0.0, 3.854, 4.769], [-7.708, 7.708, 4.769], [3.854, 3.854, 4.769], [-3.854, 3.854, 4.769], [-3.854, 7.708, 4.769], [-0.023, 5.785, 6.144], [-7.703, 9.634, 6.129], [-0.003, 1.933, 6.128], [-3.838, 5.775, 6.15], [-7.708, 5.773, 6.13], [-1.938, 1.946, 7.469], [1.929, 1.942, 7.475], [-5.78, 5.768, 7.477], [-5.777, 9.617, 7.489], [-1.928, 5.778, 7.551], [-9.631, 7.712, 8.81], [1.925, 3.885, 8.828], [-5.789, 7.674, 8.852], [-5.802, 3.884, 8.897], [-1.908, 3.816, 8.903], [-11.561, 7.71, 10.144], [-7.724, 7.74, 10.184], [-3.857, 3.848, 10.224], [-3.894, 7.729, 10.233], [0.052, 3.822, 10.231], [-7.685, 9.686, 11.542], [-8.097, 5.822, 11.575], [-0.159, 5.736, 11.587], [0.444, 1.858, 11.59], [-3.665, 5.809, 11.618], [-4.001, 7.824, 13.449], [0.22, 3.608, 13.451], [-9.204, 9.157, 13.454], [-6.108, 9.921, 13.462], [-1.886, 5.696, 13.483], [-0.578, 0.555, 13.482], [-7.023, 6.971, 13.528], [-4.872, 4.84, 13.562], [-2.738, 2.684, 13.559], [1.945, 3.117, 14.691], [-10.458, 7.815, 14.689], [-0.99, 2.268, 14.708], [-7.442, 8.707, 14.719], [-5.29, 6.551, 14.728], [-8.253, 5.694, 14.751], [-2.328, 7.386, 14.761], [-3.173, 4.417, 14.761], [-0.143, 5.294, 14.777], [-8.727, 7.432, 15.966], [-7.87, 10.407, 15.974], [1.582, 4.828, 15.985], [-5.708, 8.281, 15.983], [0.701, 1.843, 15.986], [-1.423, 3.996, 15.994], [-6.572, 5.269, 16.012], [-4.443, 3.13, 16.022], [-3.585, 6.134, 16.026], [-6.143, 9.998, 18.238], [-7.005, 7.007, 18.243], [-0.568, 0.565, 18.248], [-9.136, 9.136, 18.243], [-2.702, 2.706, 18.25], [0.291, 3.567, 18.246], [-4.86, 4.854, 18.266], [-1.854, 5.702, 18.258], [-4.007, 7.861, 18.256], [-8.715, 7.419, 20.5], [-5.719, 8.278, 20.5], [0.71, 1.851, 20.501], [-7.855, 10.415, 20.501], [-1.429, 3.991, 20.502], [1.568, 4.848, 20.502], [-3.575, 6.135, 20.502], [-4.428, 3.135, 20.501], [-6.575, 5.281, 20.501], [-10.432, 7.839, 21.756], [-7.435, 8.696, 21.755], [-1.008, 2.272, 21.756], [1.988, 3.129, 21.756], [-3.151, 4.416, 21.753], [-0.152, 5.27, 21.755], [-5.296, 6.557, 21.752], [-2.296, 7.413, 21.752], [-8.294, 5.7, 21.754], [-6.155, 9.974, 23.006], [-7.013, 6.978, 23.004], [-0.584, 0.553, 23.005], [-9.15, 9.117, 23.005], [-2.725, 2.697, 23.001], [0.273, 3.552, 23.004], [-4.871, 4.838, 23.001], [-1.87, 5.694, 23.002], [-4.017, 7.835, 23.001], [-8.737, 7.398, 25.267], [-5.743, 8.25, 25.263], [0.698, 1.828, 25.254], [-7.88, 10.386, 25.26], [-1.444, 3.971, 25.252], [1.553, 4.833, 25.254], [-3.596, 6.118, 25.245], [-4.443, 3.12, 25.249], [-6.607, 5.254, 25.252]]}, "structure_relaxed_in_r2scan": {"lattice_angstrom": [[3.854, 3.854, 0.0], [-11.561, 7.707, 0.0], [3.189, -4.512, 42.146]], "species": ["Nb", "Nb", "Nb", "Nb", "Nb", "Nb", "Nb", "Nb", "Nb", "C", "C", "C", "C", "C", "C", "C", "C", "C", "Nb", "Nb", "Nb", "Nb", "Nb", "Nb", "Nb", "Nb", "Nb", "P", "P", "P", "P", "P", "Nb", "Ga", "Ga", "Ga", "Ga", "Ga", "P", "P", "P", "P", "P", "Ga", "Ga", "Ga", "Ga", "Ga", "P", "P", "P", "P", "P", "Ga", "Ga", "Ga", "Ga", "Ga", "P", "P", "P", "P", "P", "Ga", "Ga", "Ga", "Ga", "Ga", "P", "P", "P", "P", "P", "Ga", "Ga", "Ga", "Ga", "Ga", "P", "P", "P", "P", "P", "Ga", "Ga", "Ga", "Ga", "Ga", "P", "P", "P", "P", "P", "Ga", "Ga", "Ga", "Ga", "Ga", "P", "P", "P", "P", "P", "Ga", "Ga", "Ga", "Ga", "Ga", "P", "P", "P", "P", "P", "Nb", "Nb", "Nb", "Nb", "Nb", "Nb", "Nb", "Nb", "Nb", "C", "C", "C", "C", "C", "C", "C", "C", "C", "Nb", "Nb", "Nb", "Nb", "Nb", "Nb", "Nb", "Nb", "Nb", "Al", "Al", "Al", "Al", "Al", "Al", "Al", "Al", "Al", "Nb", "Nb", "Nb", "Nb", "Nb", "Nb", "Nb", "Nb", "Nb", "C", "C", "C", "C", "C", "C", "C", "C", "C", "Nb", "Nb", "Nb", "Nb", "Nb", "Nb", "Nb", "Nb", "Nb", "Al", "Al", "Al", "Al", "Al", "Al", "Al", "Al", "Al"], "cartesian_positions_angstrom": [[-8.074, 9.356, -14.668], [-8.905, 6.372, -14.683], [-2.897, 8.058, -14.678], [-3.783, 5.057, -14.644], [0.492, 0.773, -14.633], [-5.92, 7.212, -14.656], [1.343, 3.762, -14.621], [-1.657, 2.928, -14.633], [-0.78, 5.919, -14.62], [-7.176, 5.923, -13.449], [-6.346, 8.941, -13.445], [-9.332, 8.082, -13.416], [0.943, 5.494, -13.384], [0.059, 2.48, -13.39], [-4.175, 6.77, -13.433], [-2.051, 4.638, -13.372], [-5.059, 3.826, -13.372], [3.072, 3.349, -13.377], [-4.59, 8.512, -12.262], [-6.75, 10.612, -12.22], [-2.51, 6.389, -12.176], [-7.645, 7.666, -12.141], [-3.376, 3.412, -12.115], [-1.23, 1.205, -12.144], [1.803, 2.058, -12.118], [-0.323, 4.183, -12.085], [-5.489, 5.54, -12.053], [-7.828, 9.454, -10.274], [-3.568, 5.099, -10.286], [-8.048, 6.102, -10.254], [-0.016, 2.355, -10.237], [0.224, 5.692, -10.171], [-3.751, 7.516, -9.731], [-5.846, 5.779, -9.18], [-1.677, 5.734, -8.834], [-6.008, 9.724, -8.801], [1.861, 1.973, -8.88], [-1.805, 1.901, -8.773], [-5.753, 7.672, -7.598], [-1.968, 7.74, -7.569], [-9.682, 7.772, -7.466], [-1.878, 3.848, -7.449], [1.988, 3.837, -7.449], [-7.696, 11.564, -6.076], [-3.857, 7.704, -6.14], [-7.707, 7.694, -6.159], [0.039, 3.852, -6.111], [-3.844, 3.866, -6.158], [0.0, 1.927, -4.769], [-7.708, 5.781, -4.769], [-7.708, 9.634, -4.769], [0.0, 5.781, -4.769], [-3.854, 5.781, -4.769], [-5.781, 9.634, -3.406], [-1.927, 5.781, -3.406], [-5.781, 5.781, -3.406], [1.927, 1.927, -3.406], [-1.927, 1.927, -3.406], [-9.634, 7.708, -2.044], [-1.927, 7.708, -2.044], [-5.781, 7.708, -2.044], [1.927, 3.854, -2.044], [-1.927, 3.854, -2.044], [-3.854, 7.708, -0.681], [0.0, 3.854, -0.681], [-3.854, 3.854, -0.681], [-7.708, 7.708, -0.681], [3.854, 3.854, -0.681], [-7.708, 5.781, 0.681], [0.0, 5.781, 0.681], [-3.854, 5.781, 0.681], [-7.708, 9.634, 0.681], [0.0, 1.927, 0.681], [-1.927, 5.781, 2.044], [-9.634, 9.634, 2.044], [-1.927, 1.927, 2.044], [-5.781, 5.781, 2.044], [-5.781, 9.634, 2.044], [-1.927, 7.708, 3.406], [1.927, 3.854, 3.406], [-1.927, 3.854, 3.406], [-5.781, 7.708, 3.406], [-9.634, 7.708, 3.406], [0.0, 3.854, 4.769], [-7.708, 7.708, 4.769], [3.854, 3.854, 4.769], [-3.854, 3.854, 4.769], [-3.854, 7.708, 4.769], [-0.026, 5.784, 6.138], [-7.708, 9.632, 6.125], [-0.01, 1.931, 6.126], [-3.842, 5.773, 6.141], [-7.712, 5.776, 6.124], [-1.948, 1.946, 7.481], [1.923, 1.932, 7.482], [-5.783, 5.765, 7.478], [-5.784, 9.614, 7.498], [-1.934, 5.771, 7.558], [-9.642, 7.705, 8.826], [1.912, 3.876, 8.824], [-5.791, 7.67, 8.851], [-5.81, 3.882, 8.889], [-1.929, 3.815, 8.919], [-11.581, 7.725, 10.167], [-7.722, 7.712, 10.205], [-3.89, 3.855, 10.268], [-3.893, 7.746, 10.248], [0.04, 3.807, 10.252], [-7.694, 9.672, 11.53], [-8.163, 5.812, 11.584], [-0.175, 5.725, 11.58], [0.468, 1.851, 11.605], [-3.661, 5.827, 11.616], [-3.986, 7.838, 13.454], [0.246, 3.622, 13.456], [-9.199, 9.176, 13.477], [-6.129, 9.936, 13.448], [-1.879, 5.721, 13.491], [-0.566, 0.553, 13.495], [-7.004, 6.972, 13.505], [-4.854, 4.837, 13.558], [-2.725, 2.682, 13.546], [1.97, 3.14, 14.709], [-10.437, 7.83, 14.7], [-0.999, 2.269, 14.725], [-7.433, 8.685, 14.721], [-5.286, 6.554, 14.725], [-8.259, 5.708, 14.749], [-2.303, 7.407, 14.76], [-3.158, 4.408, 14.753], [-0.127, 5.3, 14.783], [-8.722, 7.432, 15.965], [-7.851, 10.415, 15.974], [1.593, 4.84, 15.99], [-5.701, 8.29, 15.968], [0.712, 1.854, 15.971], [-1.42, 4.006, 15.987], [-6.552, 5.277, 15.996], [-4.434, 3.141, 16.023], [-3.574, 6.139, 16.009], [-6.12, 10.014, 18.234], [-6.974, 7.03, 18.231], [-0.538, 0.585, 18.244], [-9.118, 9.154, 18.237], [-2.677, 2.737, 18.246], [0.31, 3.581, 18.244], [-4.835, 4.88, 18.258], [-1.842, 5.716, 18.259], [-3.981, 7.874, 18.249], [-8.705, 7.424, 20.485], [-5.71, 8.282, 20.488], [0.719, 1.854, 20.488], [-7.847, 10.42, 20.488], [-1.423, 3.997, 20.496], [1.575, 4.853, 20.487], [-3.568, 6.14, 20.49], [-4.422, 3.144, 20.491], [-6.566, 5.286, 20.487], [-10.426, 7.836, 21.745], [-7.432, 8.696, 21.745], [-1.004, 2.27, 21.747], [1.991, 3.129, 21.743], [-3.15, 4.416, 21.75], [-0.149, 5.272, 21.749], [-5.294, 6.558, 21.745], [-2.294, 7.416, 21.746], [-8.291, 5.702, 21.745], [-6.159, 9.969, 23.007], [-7.018, 6.974, 23.003], [-0.588, 0.546, 23.003], [-9.154, 9.112, 23.003], [-2.729, 2.691, 23.002], [0.272, 3.545, 23.002], [-4.875, 4.837, 23.004], [-1.876, 5.695, 23.003], [-4.022, 7.833, 23.0], [-8.754, 7.387, 25.26], [-5.76, 8.228, 25.26], [0.688, 1.799, 25.245], [-7.9, 10.374, 25.251], [-1.46, 3.958, 25.241], [1.546, 4.813, 25.239], [-3.614, 6.112, 25.24], [-4.45, 3.115, 25.235], [-6.622, 5.238, 25.246]]}}, {"contact_face": "(0001)", "contact_strains_percent": [5.3, 1.3], "area_angstrom2": 44.6, "formula": "C20Al15Ga24Nb40P27", "electron_barrier_eV": 1.04, "hole_barrier_eV": 1.19, "interface_energy_J_per_m2": 0.28, "k_mesh": [6, 4, 1], "largest_force_eV_per_angstrom": 0.093, "relaxation_settled": true, "thickest_mixed_layer_angstrom": 0.0, "contact_atoms": 75, "contact_atoms_over_3.6_angstrom_from_the_semiconductors": 55, "structure_from_the_learned_potential": {"lattice_angstrom": [[3.854, 3.854, 0.0], [-7.707, 3.854, 0.0], [-1.623, 1.62, 48.202]], "species": ["Nb", "Nb", "Nb", "Nb", "Nb", "C", "C", "C", "C", "C", "Nb", "Nb", "Nb", "Nb", "Nb", "P", "P", "P", "Ga", "Ga", "Ga", "P", "P", "P", "Ga", "Ga", "Ga", "P", "P", "P", "Ga", "Ga", "Ga", "P", "P", "P", "Ga", "Ga", "Ga", "P", "P", "P", "Ga", "Ga", "Ga", "P", "P", "P", "Ga", "Ga", "Ga", "P", "P", "P", "Ga", "Ga", "Ga", "P", "P", "P", "Ga", "Ga", "Ga", "P", "P", "P", "Nb", "Nb", "Nb", "Nb", "Nb", "C", "C", "C", "C", "C", "Nb", "Nb", "Nb", "Nb", "Nb", "Al", "Al", "Al", "Al", "Al", "Nb", "Nb", "Nb", "Nb", "Nb", "C", "C", "C", "C", "C", "Nb", "Nb", "Nb", "Nb", "Nb", "Al", "Al", "Al", "Al", "Al", "Nb", "Nb", "Nb", "Nb", "Nb", "C", "C", "C", "C", "C", "Nb", "Nb", "Nb", "Nb", "Nb", "Al", "Al", "Al", "Al", "Al"], "cartesian_positions_angstrom": [[-5.485, 4.086, -14.473], [-3.182, 1.726, -14.445], [-2.374, 4.805, -14.45], [-0.104, 2.504, -14.439], [2.959, 3.318, -14.432], [-4.188, 5.376, -13.337], [-1.106, 6.115, -13.277], [-1.919, 3.018, -13.224], [0.417, 0.739, -13.224], [1.188, 3.768, -13.209], [-2.915, 6.611, -12.161], [-3.736, 3.586, -12.071], [-0.53, 4.268, -12.042], [-1.382, 1.288, -12.063], [1.745, 1.962, -12.027], [-0.045, 2.391, -10.228], [-3.892, 5.435, -10.212], [-3.754, 1.962, -10.188], [-1.91, 5.755, -8.867], [1.907, 1.936, -8.863], [-1.892, 1.916, -8.786], [-5.827, 3.847, -7.529], [1.968, 3.835, -7.483], [-1.924, 3.859, -7.468], [-3.878, 3.859, -6.14], [0.011, -0.006, -6.105], [0.014, 3.857, -6.124], [-3.854, 5.781, -4.769], [0.0, 1.927, -4.769], [-3.854, 1.927, -4.769], [-1.927, 1.927, -3.406], [-1.927, 5.781, -3.406], [1.927, 1.927, -3.406], [-1.927, 3.854, -2.044], [-5.781, 3.854, -2.044], [1.927, 3.854, -2.044], [0.0, 0.0, -0.681], [0.0, 3.854, -0.681], [-3.854, 3.854, -0.681], [0.0, 1.927, 0.681], [-3.854, 1.927, 0.681], [-3.854, 5.781, 0.681], [-1.927, 5.781, 2.044], [1.927, 1.927, 2.044], [-1.927, 1.927, 2.044], [-5.781, 3.854, 3.406], [1.927, 3.854, 3.406], [-1.927, 3.854, 3.406], [0.0, 3.854, 4.769], [-3.854, 3.854, 4.769], [0.0, 0.0, 4.769], [-3.869, 1.922, 6.13], [-3.845, 5.779, 6.147], [0.003, 1.931, 6.135], [-1.941, 1.939, 7.462], [1.933, 1.94, 7.494], [-1.92, 5.754, 7.521], [-5.771, 3.856, 8.838], [1.91, 3.897, 8.845], [-1.93, 3.802, 8.897], [-0.01, 0.04, 10.15], [0.016, 3.828, 10.228], [-3.874, 3.874, 10.239], [-3.813, 5.884, 11.554], [-0.347, 5.736, 11.572], [0.48, 1.882, 11.591], [0.04, 3.665, 13.39], [-5.362, 5.243, 13.4], [-0.633, 0.539, 13.417], [-2.185, 5.892, 13.432], [-3.02, 2.862, 13.515], [1.846, 3.112, 14.574], [-1.19, 2.34, 14.586], [-6.613, 3.858, 14.587], [-3.519, 4.67, 14.637], [-0.399, 5.444, 14.699], [1.395, 4.882, 15.794], [-4.826, 3.4, 15.812], [0.58, 1.817, 15.8], [-4.052, 6.445, 15.806], [-1.693, 4.145, 15.833], [-5.348, 5.174, 18.012], [-2.267, 5.942, 18.007], [0.094, 3.595, 18.009], [-0.696, 0.526, 18.012], [-3.013, 2.827, 18.007], [-4.032, 6.452, 20.207], [-4.802, 3.369, 20.196], [1.367, 4.909, 20.203], [0.594, 1.826, 20.211], [-1.717, 4.139, 20.191], [1.882, 3.116, 21.401], [-6.594, 3.884, 21.398], [-0.431, 5.428, 21.39], [-1.203, 2.348, 21.396], [-3.51, 4.654, 21.392], [-5.304, 5.171, 22.59], [-2.221, 5.942, 22.587], [0.087, 3.634, 22.59], [-0.682, 0.549, 22.591], [-2.994, 2.862, 22.587], [-4.01, 6.47, 24.782], [-4.781, 3.387, 24.781], [1.386, 4.929, 24.781], [0.616, 1.845, 24.782], [-1.698, 4.158, 24.781], [-5.31, 5.172, 26.974], [-2.228, 5.943, 26.971], [0.089, 3.627, 26.971], [-0.683, 0.546, 26.974], [-2.996, 2.858, 26.969], [1.881, 3.111, 28.171], [-6.6, 3.885, 28.17], [-0.432, 5.424, 28.16], [-1.2, 2.339, 28.165], [-3.517, 4.656, 28.163], [-4.031, 6.447, 29.366], [-4.802, 3.363, 29.355], [1.363, 4.908, 29.358], [0.593, 1.824, 29.371], [-1.72, 4.135, 29.351], [-5.313, 5.131, 31.556], [-2.226, 5.902, 31.552], [0.049, 3.639, 31.554], [-0.721, 0.532, 31.556], [-3.02, 2.846, 31.551]]}, "structure_relaxed_in_r2scan": {"lattice_angstrom": [[3.854, 3.854, 0.0], [-7.707, 3.854, 0.0], [-1.617, 1.612, 48.219]], "species": ["Nb", "Nb", "Nb", "Nb", "Nb", "C", "C", "C", "C", "C", "Nb", "Nb", "Nb", "Nb", "Nb", "P", "P", "P", "Ga", "Ga", "Ga", "P", "P", "P", "Ga", "Ga", "Ga", "P", "P", "P", "Ga", "Ga", "Ga", "P", "P", "P", "Ga", "Ga", "Ga", "P", "P", "P", "Ga", "Ga", "Ga", "P", "P", "P", "Ga", "Ga", "Ga", "P", "P", "P", "Ga", "Ga", "Ga", "P", "P", "P", "Ga", "Ga", "Ga", "P", "P", "P", "Nb", "Nb", "Nb", "Nb", "Nb", "C", "C", "C", "C", "C", "Nb", "Nb", "Nb", "Nb", "Nb", "Al", "Al", "Al", "Al", "Al", "Nb", "Nb", "Nb", "Nb", "Nb", "C", "C", "C", "C", "C", "Nb", "Nb", "Nb", "Nb", "Nb", "Al", "Al", "Al", "Al", "Al", "Nb", "Nb", "Nb", "Nb", "Nb", "C", "C", "C", "C", "C", "Nb", "Nb", "Nb", "Nb", "Nb", "Al", "Al", "Al", "Al", "Al"], "cartesian_positions_angstrom": [[-5.482, 4.086, -14.46], [-3.197, 1.732, -14.434], [-2.383, 4.802, -14.433], [-0.102, 2.506, -14.434], [2.964, 3.315, -14.442], [-4.191, 5.383, -13.33], [-1.146, 6.131, -13.247], [-1.902, 3.011, -13.222], [0.406, 0.734, -13.24], [1.192, 3.791, -13.214], [-2.934, 6.641, -12.134], [-3.719, 3.592, -12.065], [-0.532, 4.295, -12.05], [-1.379, 1.291, -12.059], [1.76, 1.968, -12.036], [-0.054, 2.425, -10.232], [-3.91, 5.407, -10.208], [-3.73, 1.969, -10.174], [-1.926, 5.75, -8.898], [1.896, 1.94, -8.886], [-1.863, 1.912, -8.785], [-5.826, 3.847, -7.54], [1.965, 3.83, -7.477], [-1.921, 3.861, -7.474], [-3.88, 3.858, -6.156], [0.013, -0.01, -6.114], [0.012, 3.858, -6.131], [-3.854, 5.781, -4.769], [0.0, 1.927, -4.769], [-3.854, 1.927, -4.769], [-1.927, 1.927, -3.406], [-1.927, 5.781, -3.406], [1.927, 1.927, -3.406], [-1.927, 3.854, -2.044], [-5.781, 3.854, -2.044], [1.927, 3.854, -2.044], [0.0, 0.0, -0.681], [0.0, 3.854, -0.681], [-3.854, 3.854, -0.681], [0.0, 1.927, 0.681], [-3.854, 1.927, 0.681], [-3.854, 5.781, 0.681], [-1.927, 5.781, 2.044], [1.927, 1.927, 2.044], [-1.927, 1.927, 2.044], [-5.781, 3.854, 3.406], [1.927, 3.854, 3.406], [-1.927, 3.854, 3.406], [0.0, 3.854, 4.769], [-3.854, 3.854, 4.769], [0.0, 0.0, 4.769], [-3.873, 1.925, 6.124], [-3.844, 5.78, 6.138], [-0.002, 1.932, 6.128], [-1.948, 1.943, 7.464], [1.932, 1.94, 7.487], [-1.923, 5.754, 7.527], [-5.773, 3.863, 8.836], [1.902, 3.895, 8.829], [-1.94, 3.806, 8.901], [-0.019, 0.065, 10.138], [0.013, 3.82, 10.238], [-3.888, 3.856, 10.266], [-3.809, 5.915, 11.538], [-0.371, 5.718, 11.568], [0.496, 1.874, 11.585], [0.038, 3.683, 13.399], [-5.34, 5.24, 13.4], [-0.635, 0.543, 13.408], [-2.184, 5.903, 13.42], [-2.992, 2.852, 13.486], [1.861, 3.117, 14.564], [-1.194, 2.328, 14.592], [-6.626, 3.874, 14.577], [-3.505, 4.63, 14.608], [-0.395, 5.44, 14.686], [1.395, 4.885, 15.79], [-4.832, 3.388, 15.793], [0.58, 1.817, 15.784], [-4.049, 6.428, 15.785], [-1.695, 4.145, 15.82], [-5.352, 5.15, 18.003], [-2.286, 5.936, 18.0], [0.084, 3.578, 18.001], [-0.69, 0.501, 18.005], [-3.042, 2.827, 17.996], [-4.032, 6.443, 20.2], [-4.803, 3.362, 20.192], [1.369, 4.903, 20.188], [0.597, 1.817, 20.2], [-1.715, 4.135, 20.18], [1.88, 3.114, 21.395], [-6.595, 3.882, 21.395], [-0.43, 5.42, 21.386], [-1.2, 2.344, 21.387], [-3.512, 4.652, 21.39], [-5.31, 5.175, 22.594], [-2.225, 5.943, 22.588], [0.083, 3.635, 22.587], [-0.686, 0.55, 22.591], [-2.997, 2.862, 22.582], [-3.999, 6.481, 24.784], [-4.764, 3.391, 24.784], [1.396, 4.937, 24.785], [0.623, 1.856, 24.785], [-1.685, 4.163, 24.782], [-5.314, 5.177, 26.979], [-2.228, 5.944, 26.976], [0.086, 3.633, 26.982], [-0.686, 0.551, 26.985], [-2.998, 2.862, 26.979], [1.878, 3.111, 28.182], [-6.597, 3.883, 28.179], [-0.429, 5.423, 28.176], [-1.198, 2.34, 28.182], [-3.514, 4.654, 28.174], [-4.029, 6.442, 29.376], [-4.8, 3.359, 29.37], [1.366, 4.904, 29.382], [0.598, 1.821, 29.388], [-1.719, 4.132, 29.372], [-5.315, 5.116, 31.572], [-2.256, 5.901, 31.566], [0.038, 3.622, 31.57], [-0.712, 0.495, 31.574], [-3.04, 2.856, 31.568]]}}], "notes_on_the_results": {"notes": ["in cells 1 and 2 the two interfaces together are rich in the semiconductor's anions, as the search could choose among a face's endings and add atoms; a real contact with fewer to draw on could have another barrier", "the chemical potentials given are in the middle of the range that the two crystals allow; the search could add or remove atoms at those, as if from a reservoir, and the interface energy includes what that gained; had the two crystals been their only source, with pure elements left over, the same cells would give about 1.5 J/m², or less if those elements reacted in turn"]}, "run_times": ["structure search with the learned potential PET-MAD, 3 runs (126 to 224 atoms): 762 to 1,373 s each on 16 vCPUs (AMD EPYC).", "r²SCAN relaxation in our DFT code, 2 runs (126 to 185 atoms): 176 to 377 s each on 16 vCPUs (Intel Xeon).", "r²SCAN single point in our DFT code (185 atoms): 935 s on 16 vCPUs (AMD EPYC).", "r²SCAN single point in our DFT code (126 atoms): 265 s on 16 vCPUs (Intel Xeon)."]}